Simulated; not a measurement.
{"fragment": "CH2CO", "formula": "C2H2O", "face": "W(110)", "about": "Part of a network of reactions for the thermal atomic layer deposition of W on itself. The slab was cut from the crystal at rev-vdW-DF2's lattice (a = 3.172 Å), and is 6.7 Å thick, with its lowest 50% of atoms held. In rev-vdW-DF2's tests of this slab with Cl, CO and an adatom, a finer k-mesh than the energies' moved an energy of adsorption by up to 0.04 eV (2.1%), a wider cell (where the site was the same) by 0.010 eV (0.5%), and more held layers by 0.02 eV (0.8%), where the percentages are of those energies' mean size.", "method": "Plane-wave PAW DFT. rev-vdW-DF2 made the structures and vibrations, from starts that learned potentials proposed, and r²SCAN+rVV10, optB88-vdW and RPBE are single points on those structures. optB88-vdW is close kin to rev-vdW-DF2, so their agreement shows little, and RPBE has no dispersion, so it binds large fragments too weakly. A star marks what is adsorbed. Each fragment is alone in its cell on a clean face, where a film that grows is crowded and rough. Energies are electronic, with no zero-point energy unless they say so. The slab is W64, with its lowest 32 atoms held, in a cell of 1.14 nm² by 22.5 Å, with a dipole correction. Its k-mesh is 3×3 for structures and 3×3 for energies, which are extrapolated from a Gaussian smearing of 0.2 eV. Each energy had a search for lower electronic states. rev-vdW-DF2's also tested for a magnet, and the other methods have spin only where it found one. Free molecules and solids were relaxed in rev-vdW-DF2 too, in cells and meshes of their own, and each method has one cutoff for them and the slab. Atoms count as bonded within 1.22 times the sum of their covalent radii plus 0.1 Å, and hollows of different stacking aren't told apart. Wavenumbers are with the slab held still, so by the reduced mass the stretch of a bond to one of its atoms is too low, by up to about half where that atom is much the lighter.", "search": "The learned potential PET-MAD relaxed 112 starts, which were made by docking it at random sites. It then tried 64 changes to the lowest. Another learned potential relaxed 144 more starts. DFT relaxed 5 of the proposed structures.", "known_errors": ["Against 9 binding energies of H, O and small molecules on Ru, Rh and Ir, derived from measurements, the mean absolute error was 0.33 eV (29% of the mean size) in rev-vdW-DF2, 0.49 (43%) in r²SCAN+rVV10, 0.33 (29%) in optB88-vdW and 0.29 (25%) in RPBE. In rev-vdW-DF2, all of them were too strong. RPBE's error is mostly that of NH₃ and two alkanes, which it binds too weakly or not at all. In rev-vdW-DF2, 7 differences between them of over 0.2 eV (0.61 on average) were 25% off, and 100% had the right sign. So rev-vdW-DF2 missed our pass mark (0.2 eV and 25%, with differences under 50% off and 85% right in sign). Trends between faces are barely tested. No measured case had a halogen, a precursor or a large ligand, or was on Mo or a compound.", "A random 75 early fragments were searched again, about three times as hard and from another seed. In rev-vdW-DF2 that found a state over 0.1 eV lower (3% of a mean formation energy) in 6 of them, by at most 0.8 eV. The larger ones among them had had about 50 to 65 starts on PET-MAD, where later ones have 112."], "first_starts_that_became_something_else_on_PET-MAD": {"CCH2O*": 2}, "adsorption_energy_eV": {"reaction": "CH2CO(g) → CH2CO*", "rev-vdW-DF2": -2.99, "r²SCAN+rVV10": -3.31, "optB88-vdW": -2.92, "RPBE": -2.02, "range": "1.29 eV, 46% of their mean size (0.39 eV without RPBE)", "signs": "agree"}, "formation_energy_eV": {"reaction": "2 CH4(g) + H2O(g) → CH2CO* + 4 H2(g)", "rev-vdW-DF2": 0.87, "r²SCAN+rVV10": 0.98, "optB88-vdW": 0.86, "RPBE": 1.93, "range": "1.07 eV, 92% of their mean size (0.12 eV without RPBE)", "signs": "agree"}, "desorption": {"about": "Whole, by detailed balance with an ideal gas, assuming that every collision sticks with no barrier, on 15 sites a nm². It may react sooner. The adsorbate's atoms vibrate harmonically on a rigid slab, with imaginary modes and those under 50 cm⁻¹ raised to that, which understates the entropy of what is loosely bound.", "°C": [200, 300, 400], "rev-vdW-DF2_zero_point_change_on_adsorbing_eV": 0.06, "free_energy_of_adsorption_at_10_Pa_eV": {"rev-vdW-DF2": [-1.62, -1.34, -1.06], "r²SCAN+rVV10": [-1.94, -1.66, -1.39], "optB88-vdW": [-1.55, -1.28, -1.0], "RPBE": [-0.65, -0.37, -0.09]}, "log10_rate_constant_per_s": {"rev-vdW-DF2": [-13.1, -7.7, -3.9], "r²SCAN+rVV10": [-16.6, -10.6, -6.4], "optB88-vdW": [-12.5, -7.2, -3.5], "RPBE": [-2.8, 0.8, 3.3], "range": [13.8, 11.4, 9.7], "range_without_RPBE": [4.1, 3.4, 2.9]}}, "in_rev-vdW-DF2": {"bonded": "C to 1 W; C to 3 W; O to 2 W", "bonds_to_the_slab_Å": {"C1–W(s)": [2.35], "C4–W(s)": [2.1, 2.39, 2.58], "O5–W(s)": [2.08, 2.23]}, "own_bonds_Å": {"C1–H2": 1.1, "C1–H3": 1.09, "C1–C4": 1.42, "C4–O5": 1.43}, "bader_charge_e": -1.25, "bader_charges_e": {"C1": -0.22, "H2": 0.04, "H3": 0.06, "C4": -0.08, "O5": -1.06}, "work_function_eV": {"clean": 5.02, "with_it": 4.89}, "d_band_centre_of_the_bonded_atoms_when_clean_eV": 0.0, "largest_move_of_a_slab_atom_Å": 0.15, "wavenumbers_cm-1": "185 219 246 319 391 466 562 614 785 839 1038 1223 1403 3008 3102", "poses_and_their_eV_above_it_on_the_structures_mesh": [["C to 1 W; C to 3 W; O to 2 W", 0.0], ["C to 2 W; H to 1 W; C to 3 W; O to 1 W", 0.27], ["C to 2 W (×2); O to 2 W", 0.3], ["C to 1 W; C to 3 W; O to 1 W", 0.34], ["C to 1 W; C to 2 W; O to 2 W", 0.65]], "structure_Å": "C1 0.00 0.00 2.38; H2 0.54 0.73 2.99; H3 -0.03 -1.02 2.77; C4 -1.09 0.44 1.59; O5 -1.45 1.83 1.63; W(s) 0.66 -0.34 0.14; W(s) -2.15 -0.45 0.01; W(s) -0.22 2.30 0.02; W(s) -3.00 2.26 0.08"}, "run_times": ["a search for a fragment's poses with the learned potential PET-MAD (69 atoms): 246 s on 16 vCPUs (AMD EPYC).", "relaxations with a learned potential, and not DFT (69 atoms): 12 s on one shared H100.", "rev-vdW-DF2 relaxation of a slab, 6 runs (64 to 69 atoms): 78 to 308 s each on 16 vCPUs (AMD EPYC, Intel Xeon).", "rev-vdW-DF2 single point on a slab, with a search for lower electronic states, 3 runs (64 to 69 atoms): 35 to 337 s each on 16 vCPUs (AMD EPYC).", "r²SCAN+rVV10 single point on a slab, with a search for lower electronic states, 2 runs (64 to 69 atoms): 196 to 477 s each on 16 vCPUs (Intel Xeon).", "optB88-vdW single point on a slab, with a search for lower electronic states, 2 runs (64 to 69 atoms): 75 to 78 s each on 16 vCPUs (AMD EPYC, Intel Xeon).", "RPBE single point on a slab, with a search for lower electronic states, 2 runs (64 to 69 atoms): 36 to 96 s each on 16 vCPUs (AMD EPYC, Intel Xeon).", "rev-vdW-DF2 force constants of an adsorbate by finite differences in the DFT code (69 atoms): 1,240 s on 16 vCPUs (Intel Xeon)."]}